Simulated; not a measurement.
{"formula": "Tl3TmY2S6", "space_group": "C2/m", "property": "effective masses", "method": {"name": "r²SCAN+rVV10 without spin–orbit coupling or phonons, as the bare bands' conductivity masses, averaged over each edge's carriers at 300 K", "program": "Our DFT code and BoltzTraP2 26.3.1", "known_error": "We have no test with 4f electrons in the core, and in our tests against HSE06 with spin–orbit coupling, r²SCAN's mean masses were 8% off for the electrons of 12 semiconductors and 13% off for the holes of nine, which were mostly too light."}, "notes": ["A carrier's mass is the harmonic mean over directions.", "The distance to the next band is the least at one k-point, among the states within 0.1 eV of the edge.", "Spin–orbit coupling on its heavy atoms can change the masses markedly.", "Real 4f levels, which are left out, can lie within the gap, and then take the place of a band edge.", "Coordinates of k are in the reciprocal axes of the conventional cell.", "The remaining notes are on the crystal's structure and ground state.", "Tm is calculated as trivalent, with its 4f electrons held in the core, so their moment and levels are left out. Its PAW file is pslibrary's, regenerated with an added f projector that was set by agreement with VASP.", "Tm's empty 4f level may really lie below the conduction band, and narrow the gap.", "The gap in r²SCAN+rVV10 is typically 20 to 30% too narrow, by our tests.", "With spin–orbit coupling a gap in r²SCAN+rVV10 is usually too narrow, so it needn't be nearer the real one than the gap without.", "The ground state's values with spin–orbit coupling are our DFT code's without it, plus the changes that VASP finds in r²SCAN, since our DFT code can't add it with our PAW files that hold 4f electrons in the core."], "caution": "The crystal's structure or ground state is in some doubt; see the notes after the results.", "structure": {"cell": {"a": 6.879, "b": 11.915, "c": 7.804, "beta": 107.09}, "sites": [["Tl", "2a", 0, 0, 0], ["Tl", "4g", 0, 0.3327, 0], ["Tm", "2d", 0, 0.5, 0.5], ["Y", "4h", 0, 0.1667, 0.5], ["S", "4i", 0.2374, 0, 0.6996], ["S", "8j", 0.2309, 0.3354, 0.6987]], "relaxed_in": "r²SCAN+rVV10", "starting_structure": "a calculated one from the Alexandria database"}, "values": {"electron_mass_mₑ": 0.92, "electron_masses_by_direction_mₑ": {"normal to the ab plane": 0.67, "along b": 1.1, "along a": 1.1}, "electron_density_of_states_mass_mₑ": 2.0, "effective_density_of_conduction_states_at_300_K_per_cm3": 7.1e+19, "conduction_bottom_at": "zone-boundary point k = (0, 1, 0)", "distance_to_the_next_conduction_band_eV": 0.19, "hole_mass_mₑ": 0.36, "hole_masses_by_direction_mₑ": {"normal to the ab plane": 0.2, "along b": 0.62, "along a": 0.62}, "hole_density_of_states_mass_mₑ": 0.41, "effective_density_of_valence_states_at_300_K_per_cm3": 6.6e+18, "valence_top_at": "zone-boundary point k = (0, 0, 0.5)", "distance_to_the_next_valence_band_eV": 1.04}, "ground_state": {"method": "r²SCAN+rVV10", "program": "our DFT code", "energy_above_hull_meV_per_atom": 1, "magnetic_order_without_4f_moments": "none"}, "notes_on_the_results": {"notes": ["The remaining notes are on the crystal's structure and ground state.", "The ground state's band edges weren't searched for again with spin–orbit coupling, so its gap with that may be too wide."]}, "run_times": {"this_property": ["Our DFT code, r²SCAN+rVV10 single point with band energies, 6 runs (12 atoms, 40 k-points): from 12 s (bands at 55 k-points) to 22 s (bands at 285 k-points) on 16 vCPUs (Intel Xeon), summing to 1.8 min.", "BoltzTraP2, band interpolation and Boltzmann transport (12 atoms, 3 bands, 673 irreducible k-points): 28 s on 4 vCPUs (AMD EPYC).", "Together these used 30 vCPU-minutes."]}}